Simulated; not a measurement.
{"material": "amorphous SiO₂/largely crystalline HfO₂ with an oxide layer of 75% Ag and 25% Sr", "family": "dipole layers between amorphous silica and largely crystalline hafnia", "design": {"dopant": "Ag", "codopant": "Sr", "share": 25}, "added_cations_1e14_per_cm2": {"Ag": 5.44, "Sr": 1.81}, "method": "Learned potentials made this structure. NEP89 quenched the two films, and PET-MAD relaxed them, and then, with every mass set to 25 u, melted the middle of the stack at 5000 K, held it at 3200 K for 4.5 ps, cooled it to 1400 K in 9 ps and then to 100 K, and relaxed it. r²SCAN at 500 eV (PAW, Γ point, dipole correction) then relaxed it for up to 12 steps, towards 0.12 eV/Å. Atoms tagged 0 stayed where the potentials put them, and those tagged 2 moved as one body. The undoped stacks' and crystalline oxides' values were calculated beforehand in the DFT code, with the same PAW files. A threshold shift is the vacuum step of a blank, which is the same stack with a layer of HfO₂, less this stack's.", "check_against_measurements": "This method missed its check: for six elements, differences between mean shifts were 0.32 V off, where 0.25 was allowed and predicting no change gives 0.44. That supports a large change's direction, and not its size. The other quantities are unchecked. No measured shift was compared for Ag. Measured with Sr alone, in other stacks: the most negative of five caps of unknown dose (Kirsch et al., Applied Physics Letters, 2008), whose shifts were 0.25 to 0.6 V in size (Sivasubramani et al., VLSI Symposium 2007).", "limits": "There is no silicon channel, gate metal or fixed charge, and the layer was put at the interface by hand. The potentials have no explicit long-range electrostatics. PET-MAD's energies favour large dipoles more than r²SCAN's do, so it probably exaggerates differences between layers. The slab's free faces can set its gap. The melt's height is fixed by an assumed volume for each oxide, which the added thickness mostly repeats.", "note": "This is one small glass. Its step scatters from glass to glass by 0.6 to 1.2 V, depending on the layer, so only the mean of many is a prediction. A state's shares are as the DFT code divides it among the atoms, and another division would give other shares.", "zero_of_the_shifts": "The blank only adds HfO₂ to HfO₂, which should shift nothing, yet its vacuum step lies 0.26 ± 0.05 V from that of the stack with no layer, for an unknown cause. So the zero of these shifts is unsure by about that much, and those from the blank were mostly more negative than the measured ones.", "threshold_shift_of_all_cells_V": {"mean": -1.051, "standard_error": 0.075, "cells": 123, "mean_from_the_stack_with_no_layer": -0.787}, "r2SCAN": {"vacuum_step_hafnia_less_silica_eV": -3.032, "slab_gap_eV": 1.693, "highest_filled_state_shares": {"O": 0.94, "Si": 0.05, "Hf": 0.0, "Ag": 0.0, "Sr": 0.0}, "lowest_empty_state_shares": {"O": 0.43, "Si": 0.02, "Hf": 0.05, "Ag": 0.47, "Sr": 0.03}, "threshold_shift_V": 1.388, "largest_force_left_eV_per_angstrom": 0.098, "dopants": {"Ag": {"effective_coordination_number": 2.89, "oxygen_bond_angstrom": 2.264, "share_of_its_oxygens_on_Si": 0.43, "share_of_its_oxygens_on_Hf": 0.64}, "Sr": {"effective_coordination_number": 4.88, "oxygen_bond_angstrom": 2.553, "share_of_its_oxygens_on_Si": 0.18, "share_of_its_oxygens_on_Hf": 0.91}}, "Si_O_Si_bridges": 45, "oxygens_on_one_Si": 6, "O_O_bonds": 0}, "structure_from_the_learned_potentials": {"cell_angstrom": [10.5, 10.5, 29.0], "elements": "O Si Si O O Si Si O O Si O O Si O O O O O Si O O O O O O O O O Si O O Si O O O Si Si O O O Si O O O Si O O Si O O Si Si Si O Si O O O O Si O O Si Si Si O Si Si O O O O O O Hf O Hf Hf O O O O Hf Hf O Hf O O O O O O Hf Hf O O Hf Hf O O Hf O O Hf Hf O O O O Hf Hf O O Hf O O Hf O O O O O Hf O O Hf O Hf O Hf O O O O Hf O O O Hf O O O O Hf Ag Sr Ag Ag O Ag Sr Ag Ag O O O O", "tags": "0111010000010110100011110101010100000000111101111010001110010101110110011122112221212211122212112211221222211112112111221212121112222212112211211111111111111", "positions_angstrom": [[0.079, 10.281, 7.806], [7.237, 2.814, 12.925], [6.682, 5.626, 10.293], [1.175, 3.67, 10.025], [1.404, 2.57, 7.603], [6.44, 3.553, 9.109], [5.028, 10.358, 7.171], [2.867, 2.865, 5.492], [10.083, 4.404, 7.826], [9.795, 4.608, 6.215], [2.537, 8.238, 8.575], [7.412, 4.134, 10.364], [1.362, 2.436, 5.981], [7.648, 6.835, 9.937], [4.719, 0.263, 11.198], [9.0, 10.304, 5.647], [8.963, 8.093, 11.675], [5.268, 10.115, 8.75], [1.043, 3.939, 8.402], [8.203, 4.44, 5.864], [8.483, 9.183, 9.149], [5.597, 6.076, 11.429], [0.757, 1.846, 11.851], [0.371, 9.39, 9.97], [4.459, 1.349, 6.867], [9.629, 10.498, 12.526], [0.972, 0.906, 5.591], [4.39, 8.199, 10.436], [0.024, 10.211, 6.169], [0.613, 5.957, 12.898], [4.045, 9.175, 6.638], [4.825, 1.874, 11.077], [6.815, 3.069, 7.647], [0.403, 8.743, 5.648], [2.076, 5.134, 8.008], [9.358, 0.05, 8.859], [3.682, 5.298, 8.23], [0.218, 3.483, 5.454], [10.279, 6.094, 5.765], [7.656, 1.917, 5.528], [4.135, 6.684, 10.949], [0.98, 8.504, 12.575], [7.225, 4.356, 13.388], [3.3, 2.373, 10.95], [0.621, 7.326, 6.388], [3.613, 5.633, 9.85], [5.746, 2.427, 12.308], [5.258, 9.546, 10.266], [6.692, 9.162, 10.934], [2.228, 7.192, 6.177], [9.865, 8.9, 12.739], [4.264, 2.882, 6.338], [7.805, 0.562, 6.392], [8.265, 0.832, 7.938], [9.737, 1.329, 11.603], [5.565, 2.36, 9.729], [5.867, 5.102, 8.958], [6.435, 10.212, 6.388], [4.238, 3.925, 7.596], [1.408, 6.98, 11.958], [4.31, 6.599, 7.476], [1.088, 6.944, 10.394], [3.308, 7.849, 7.186], [1.842, 2.965, 11.336], [1.006, 8.138, 9.223], [9.454, 1.149, 10.052], [7.058, 3.302, 6.076], [7.997, 8.345, 10.399], [3.04, 6.801, 12.154], [5.545, 3.432, 5.459], [0.199, 7.421, 7.972], [8.586, 2.336, 12.159], [9.797, 7.35, 19.947], [6.889, 3.545, 19.445], [4.197, 3.792, 22.02], [0.315, 3.795, 23.494], [5.574, 9.182, 19.347], [3.311, 7.124, 17.953], [5.612, 5.547, 21.537], [3.082, 5.542, 21.732], [2.757, 0.291, 23.543], [9.556, 0.242, 19.884], [6.86, 2.041, 23.12], [0.493, 5.806, 19.416], [8.334, 5.542, 21.732], [6.861, 9.041, 23.121], [8.124, 0.3, 16.256], [2.25, 5.327, 18.587], [10.464, 2.631, 15.01], [8.006, 7.291, 23.544], [5.566, 3.795, 23.492], [5.61, 2.045, 21.535], [3.239, 3.794, 17.793], [1.612, 9.04, 23.122], [7.235, 8.688, 18.373], [9.95, 3.846, 19.848], [1.611, 5.541, 23.123], [4.198, 7.292, 22.022], [9.351, 8.559, 14.223], [4.66, 5.469, 17.622], [1.611, 2.041, 23.12], [0.315, 0.295, 23.494], [6.785, 0.542, 19.112], [9.448, 3.792, 22.02], [9.447, 7.294, 22.021], [0.315, 7.297, 23.496], [0.36, 2.046, 21.537], [1.558, 0.264, 19.217], [3.04, 3.936, 15.757], [8.487, 4.168, 18.293], [5.728, 5.385, 19.404], [3.084, 9.041, 21.732], [2.155, 3.687, 12.76], [8.739, 2.126, 15.78], [8.007, 0.291, 23.543], [4.658, 2.308, 17.59], [8.388, 10.294, 18.124], [4.3, 3.794, 19.814], [2.756, 7.289, 23.545], [3.083, 2.044, 21.731], [9.322, 2.034, 17.896], [8.333, 9.043, 21.732], [1.858, 2.857, 14.542], [2.757, 3.791, 23.546], [1.711, 2.583, 18.065], [9.447, 0.293, 22.019], [4.387, 0.332, 19.899], [5.517, 2.026, 19.41], [7.38, 5.836, 18.515], [4.196, 0.293, 22.02], [5.565, 0.296, 23.493], [0.362, 5.547, 21.538], [8.333, 2.043, 21.73], [5.564, 7.295, 23.496], [0.521, 9.088, 19.474], [0.362, 9.045, 21.536], [2.654, 1.132, 14.874], [4.302, 8.912, 17.848], [6.862, 5.541, 23.122], [5.612, 9.045, 21.538], [4.744, 7.223, 19.803], [7.759, 3.692, 16.493], [8.007, 3.791, 23.545], [0.329, 1.884, 19.332], [8.705, 7.286, 17.169], [3.014, 0.384, 17.24], [7.584, 10.033, 14.174], [1.701, 6.12, 14.78], [2.349, 7.48, 16.333], [0.435, 8.374, 15.676], [5.684, 4.006, 15.345], [9.111, 5.307, 13.115], [2.029, 10.043, 13.682], [7.244, 1.98, 14.354], [10.085, 9.227, 17.73], [1.824, 7.618, 19.251], [9.974, 5.438, 17.779]]}, "structure_after_r2SCAN": {"cell_angstrom": [10.5, 10.5, 29.0], "elements": "O Si Si O O Si Si O O Si O O Si O O O O O Si O O O O O O O O O Si O O Si O O O Si Si O O O Si O O O Si O O Si O O Si Si Si O Si O O O O Si O O Si Si Si O Si Si O O O O O O Hf O Hf Hf O O O O Hf Hf O Hf O O O O O O Hf Hf O O Hf Hf O O Hf O O Hf Hf O O O O Hf Hf O O Hf O O Hf O O O O O Hf O O Hf O Hf O Hf O O O O Hf O O O Hf O O O O Hf Ag Sr Ag Ag O Ag Sr Ag Ag O O O O", "tags": "0111010000010110100011110101010100000000111101111010001110010101110110011122112221212211122212112211221222211112112111221212121112222212112211211111111111111", "positions_angstrom": [[0.079, 10.281, 7.806], [7.177, 2.919, 12.803], [6.679, 5.622, 10.295], [1.139, 3.684, 10.013], [1.404, 2.57, 7.603], [6.395, 3.574, 9.083], [5.028, 10.358, 7.171], [2.867, 2.865, 5.492], [10.083, 4.404, 7.826], [9.795, 4.608, 6.215], [2.537, 8.238, 8.575], [7.364, 4.106, 10.363], [1.362, 2.436, 5.981], [7.688, 6.809, 9.976], [4.76, 0.27, 11.199], [9.0, 10.304, 5.647], [8.954, 8.121, 11.716], [5.268, 10.115, 8.75], [1.043, 3.939, 8.402], [8.203, 4.44, 5.864], [8.491, 9.188, 9.176], [5.588, 6.094, 11.418], [0.71, 1.962, 11.914], [0.385, 9.377, 9.981], [4.459, 1.349, 6.867], [9.652, 10.54, 12.521], [0.972, 0.906, 5.591], [4.375, 8.208, 10.426], [0.024, 10.211, 6.169], [0.617, 5.996, 12.912], [4.045, 9.175, 6.638], [4.782, 1.878, 11.022], [6.815, 3.069, 7.647], [0.403, 8.743, 5.648], [2.076, 5.134, 8.008], [9.358, 0.05, 8.859], [3.682, 5.298, 8.23], [0.218, 3.483, 5.454], [10.279, 6.094, 5.765], [7.656, 1.917, 5.528], [4.125, 6.693, 10.939], [0.985, 8.537, 12.587], [7.203, 4.489, 13.181], [3.228, 2.28, 10.908], [0.621, 7.326, 6.388], [3.606, 5.621, 9.856], [5.678, 2.516, 12.236], [5.261, 9.543, 10.26], [6.685, 9.131, 10.933], [2.228, 7.192, 6.177], [9.873, 8.94, 12.754], [4.264, 2.882, 6.338], [7.805, 0.562, 6.392], [8.265, 0.832, 7.938], [9.726, 1.37, 11.593], [5.486, 2.389, 9.669], [5.87, 5.14, 8.937], [6.435, 10.212, 6.388], [4.238, 3.925, 7.596], [1.417, 7.016, 11.964], [4.31, 6.599, 7.476], [1.101, 6.945, 10.403], [3.308, 7.849, 7.186], [1.834, 2.994, 11.295], [1.01, 8.133, 9.222], [9.502, 1.159, 10.041], [7.058, 3.302, 6.076], [8.008, 8.335, 10.418], [3.048, 6.826, 12.165], [5.545, 3.432, 5.459], [0.199, 7.421, 7.972], [8.521, 2.326, 12.114], [9.871, 7.678, 19.801], [6.969, 3.874, 19.277], [4.288, 4.127, 21.869], [0.407, 4.13, 23.343], [5.649, 9.516, 19.195], [3.418, 7.438, 17.808], [5.704, 5.882, 21.386], [3.174, 5.877, 21.581], [2.848, 0.626, 23.392], [9.61, 0.565, 19.736], [6.952, 2.376, 22.969], [0.572, 6.143, 19.248], [8.426, 5.878, 21.581], [6.953, 9.376, 22.969], [8.185, 0.584, 16.119], [2.358, 5.655, 18.493], [10.437, 2.898, 14.874], [8.098, 7.626, 23.393], [5.657, 4.13, 23.341], [5.701, 2.38, 21.384], [3.306, 4.115, 17.648], [1.703, 9.375, 22.971], [7.292, 8.996, 18.232], [10.009, 4.184, 19.701], [1.703, 5.876, 22.972], [4.29, 7.627, 21.87], [9.355, 8.652, 14.251], [4.753, 5.779, 17.464], [1.703, 2.376, 22.969], [0.407, 0.63, 23.342], [6.846, 0.866, 18.946], [9.54, 4.127, 21.869], [9.539, 7.629, 21.869], [0.406, 7.632, 23.345], [0.452, 2.381, 21.386], [1.592, 0.595, 19.052], [3.03, 4.182, 15.625], [8.559, 4.504, 18.116], [5.817, 5.709, 19.248], [3.175, 9.376, 21.581], [2.233, 3.812, 12.638], [8.715, 2.43, 15.64], [8.098, 0.626, 23.392], [4.71, 2.619, 17.457], [8.45, 10.585, 17.972], [4.386, 4.12, 19.676], [2.848, 7.624, 23.394], [3.174, 2.379, 21.58], [9.376, 2.372, 17.736], [8.425, 9.378, 21.581], [1.84, 3.07, 14.42], [2.849, 4.126, 23.395], [1.778, 2.935, 17.978], [9.539, 0.628, 21.868], [4.459, 0.672, 19.758], [5.593, 2.355, 19.258], [7.476, 6.174, 18.384], [4.288, 0.628, 21.868], [5.656, 0.631, 23.342], [0.454, 5.882, 21.387], [8.425, 2.378, 21.579], [5.656, 7.63, 23.345], [0.572, 9.414, 19.312], [0.453, 9.38, 21.385], [2.596, 1.338, 14.769], [4.382, 9.24, 17.704], [6.954, 5.876, 22.971], [5.704, 9.38, 21.386], [4.824, 7.551, 19.661], [7.784, 4.042, 16.333], [8.099, 4.126, 23.394], [0.363, 2.22, 19.177], [8.721, 7.578, 16.889], [3.093, 0.701, 17.113], [7.575, 10.192, 14.082], [1.727, 6.176, 14.781], [2.52, 7.716, 16.156], [0.578, 8.541, 15.573], [5.703, 4.36, 15.135], [9.113, 5.382, 12.998], [2.037, 10.199, 13.568], [7.162, 2.202, 14.298], [10.131, 9.509, 17.578], [1.87, 7.96, 19.025], [10.072, 5.76, 17.612]]}, "run_times": ["melt and quench of 2 cells with the learned potential PET-MAD, 64 runs (157 atoms): 2,708 to 5,599 s each on 4 vCPUs (AMD EPYC, Intel Xeon).", "r²SCAN relaxation, 125 runs (157 atoms): 108 to 845 s each on 16 vCPUs (AMD EPYC, Intel Xeon).", "HSE06 single point, 4 runs (157 atoms): 424 to 968 s each on 16 vCPUs (AMD EPYC, Intel Xeon)."]}